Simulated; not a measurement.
{"formula": "Mn2FeS4", "space_group": "Imma", "property": "magnetic ground state among collinear orders", "method": {"name": "r²SCAN", "program": "dft", "known_error": "On metals of V to Ni other than oxides and halides in our tests, it told rightly whether a magnet has a net moment or is an antiferromagnet in 82 of 96, made strong magnets' net moments 14% too large on average, and gave moments to 13 of 22 that have no magnetic order. Its competing phases and elements may have used any of our builds. Put on one zero, their energies agreed within 0.13 meV per atom in nine of ten, but about one magnetic run in fifty ended in another state."}, "notes": ["The moments are spins alone, and a site's is that within a sphere whose radius is about 0.4 of its atom's shortest bond.", "A label such as Mn1 counts that element's sites, in the structure's order.", "The polarisation is averaged over about 0.1 eV.", "Without a U, r²SCAN can turn an insulating sulfide or selenide with moments into a metal, as r²SCAN did GaV₄S₈ in our tests, though most such metals had no gap in HSE06 either.", "r²SCAN can give a metal moments that are too large, or that the real one lacks, and can choose the wrong order."], "caution": "Some of these results are doubtful; see the notes after them.", "values": {"magnetic_order": "ferrimagnetic", "kind_of_order_is_decided_in_this_method": true, "net_moment_μB_per_formula_unit": 4.0, "magnetisation_T": 0.36, "site_moments_μB": {"Mn1": 3.79, "Mn2": 3.91, "Fe": -3.65, "S1": -0.11, "S2": -0.17}, "spin_polarisation_at_fermi_level_percent": 100, "whole_band_gap_of_the_insulating_spin_eV": 1.27, "list_of_orders": [{"order": "the ground state's order (spins opposed in all of the Fe–Mn1 pairs at 3.57 Å, none of the Fe–Fe pairs at 3.57 Å and none of the Mn1–Mn2 pairs at 4.11 Å)", "energy_meV_per_magnetic_atom": -187}, {"order": "spins opposed in half of the Fe–Mn1 pairs at 3.57 Å, none of the Fe–Fe pairs at 3.57 Å and half of the Mn1–Mn2 pairs at 4.11 Å", "energy_meV_per_magnetic_atom": -157}, {"order": "spins opposed in none of the Fe–Mn1 pairs at 3.57 Å, none of the Fe–Fe pairs at 3.57 Å and all of the Mn1–Mn2 pairs at 4.11 Å", "energy_meV_per_magnetic_atom": -136}, {"order": "parallel spins", "energy_meV_per_magnetic_atom": 0}]}, "structure": {"cell": {"a": 7.268, "b": 7.142, "c": 10.011}, "sites": [["Mn", "4c", 0.25, 0.25, 0.25], ["Mn", "4e", 0, 0.25, 0.6182], ["Fe", "4a", 0, 0, 0], ["S", "8h", 0, 0.015, 0.2414], ["S", "8i", 0.2318, 0.25, 0.0093]], "relaxed_in": "r²SCAN", "starting_structure": "a calculated one from the Alexandria database"}, "ground_state": {"method": "r²SCAN", "program": "dft", "energy_above_hull_meV_per_atom": 63}, "notes_on_the_results": {"notes": ["By their coarse meshes of k-points, the list's energies can be several meV off.", "The crystal lies 63 meV per atom above another structure of this formula, one built by analogy in space group Fd-3m.", "Spins are opposed in all of the Fe–Mn1 pairs at 3.57 Å and in none of the Mn1–Mn1 pairs at 3.63 Å.", "This is the lowest state found from 31 collinear starts. The list's distances and energies, per Mn or Fe atom, are from rougher runs with fewer k-points, on one structure close to the final one. With the two compared states relaxed and with the full k-points, this state lies 182 meV per Mn or Fe atom below the state whose large Mn spins are parallel. The list leaves out further states, from −94 up.", "It is a half-metal, with its gap in the minority spin."]}}